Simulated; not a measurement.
{"formula": "Cs3SnTe3", "space_group": "C2/c", "property": "Mössbauer parameters", "of": {"nucleus": "119Sn"}, "method": {"name": "r²SCAN+rVV10", "program": "dft", "known_error": "In our tests its isomer shifts missed 27 measured ones by 0.12 mm/s on average, and its splittings were typically a quarter off, and too large for tin(II)."}, "notes": ["The parameters are for atoms at rest. Velocities are for the γ ray of 23.87 keV. The splitting has the sign of eQVzz, for the excited level's tabulated quadrupole moment Q of −132 mb (Stone, IAEA, INDC(NDS)-0833, 2021).", "The isomer shift is against CaSnO₃ or SnO₂, from the density at the nucleus by a straight line that is fitted to the measured shifts of 27 sites. How well it ranks similar crystals hasn't been tested.", "Spin–orbit coupling is left out, which can move the gradients at and beside Sn and Te. In our tests it moved some heavy elements' by next to nothing, and Bi's in Bi₂Se₃ by over half.", "The remaining notes are on the crystal's structure and ground state.", "The gap in r²SCAN+rVV10 is typically 20 to 30% too narrow, by our tests."], "structure": {"cell": {"a": 17.505, "b": 14.357, "c": 10.26, "beta": 97.15}, "sites": [["Cs", "4e", 0, 0.0874, 0.25], ["Cs", "4e", 0, 0.3906, 0.25], ["Cs", "8f", 0.092, 0.3122, 0.6342], ["Cs", "8f", 0.2133, 0.0282, 0.6825], ["Sn", "8f", 0.1762, 0.259, 0.0474], ["Te", "8f", 0.0769, 0.1303, 0.9223], ["Te", "8f", 0.1201, 0.4354, 0.9801], ["Te", "8f", 0.1882, 0.232, 0.3168]], "relaxed_in": "r²SCAN+rVV10", "starting_structure": "a measured one from the Crystallography Open Database"}, "values": {"sites": {"Sn": {"isomer_shift_mm_per_s": 1.88, "quadrupole_splitting_mm_per_s": 0.36, "Vzz_1e21_V_per_m2": -4.14, "asymmetry": 0.55, "Vzz_axis": "towards a neighbouring Sn"}}}, "ground_state": {"method": "r²SCAN+rVV10", "program": "dft", "energy_above_hull_meV_per_atom": 0, "magnetic_order": "none"}, "notes_on_the_results": {"notes": ["By Löwdin's projections, Sn's valence shell holds 1.36 s and 2.34 p electrons, of which the p orbital along the axis of Vzz holds 0.84 electrons, and the two across it 0.75 each on average. These counts move charge from anions to cations, so they compare only between sites with like neighbours, and to about 0.03 electron. In our tests an imbalance of under 0.2 electron followed the gradient poorly. In a few test crystals an s electron was worth about +3.6 mm/s of shift, and a p electron −0.4."]}, "run_times": {"this_property": ["r²SCAN+rVV10 single point with electric field gradients (28 atoms, 30 k-points): 35 s on 16 vCPUs (AMD EPYC).", "r²SCAN+rVV10 single point (28 atoms, 30 k-points): 49 s on 16 vCPUs (AMD EPYC).", "Together these used 22 vCPU-minutes."]}}